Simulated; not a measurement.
{"material": "amorphous SiO₂/largely crystalline HfO₂ with an oxide layer of 50% Pr and 50% Zr", "family": "dipole layers between amorphous silica and largely crystalline hafnia", "design": {"dopant": "Zr", "codopant": "Pr", "share": 50}, "added_cations_1e14_per_cm2": {"Pr": 3.63, "Zr": 3.63}, "method": "Learned potentials made this structure. NEP89 quenched the two films, and PET-MAD relaxed them, and then, with every mass set to 25 u, melted the middle of the stack at 5000 K, held it at 3200 K for 4.5 ps, cooled it to 1400 K in 9 ps and then to 100 K, and relaxed it. r²SCAN in our DFT code at 500 eV (PAW, Γ point, dipole correction) then relaxed it for up to 12 steps, towards 0.12 eV/Å. Atoms tagged 0 stayed where the potentials put them, and those tagged 2 moved as one body. The undoped stacks' and crystalline oxides' values were calculated beforehand in our DFT code, with the same PAW files. A threshold shift is the vacuum step of a blank, which is the same stack with a layer of HfO₂, less this stack's. The learned potential is poor for open 4f shells, so it melted La in place of Pr, and only the DFT relaxation tells the two apart. There Pr is trivalent, with its 4f electrons held in the core, so their levels are left out of the gap.", "check_against_measurements": "This method missed its check: for six elements, differences between mean shifts were 0.32 V off, where 0.25 was allowed and predicting no change gives 0.44. That supports a large change's direction, and not its size. The other quantities are unchecked. No measured shift was compared for Pr. No measured shift was compared for Zr.", "limits": "There is no silicon channel, gate metal or fixed charge, and the layer was put at the interface by hand. The potentials have no explicit long-range electrostatics. PET-MAD's energies favour large dipoles more than r²SCAN's do, so it probably exaggerates differences between layers. The slab's free faces can set its gap. The melt's height is fixed by an assumed volume for each oxide, which the added thickness mostly repeats.", "note": "This is one small glass. Its step scatters from glass to glass by 0.6 to 1.2 V, depending on the layer, so only the mean of many is a prediction. A state's shares are as our DFT code divides it among the atoms, and another division would give other shares.", "caution": "Some of these results are doubtful; see the notes after them.", "zero_of_the_shifts": "The blank only adds HfO₂ to HfO₂, which should shift nothing, yet its vacuum step lies 0.26 ± 0.05 V from that of the stack with no layer, for an unknown cause. So the zero of these shifts is unsure by about that much, and those from the blank were mostly more negative than the measured ones.", "threshold_shift_of_all_cells_V": {"mean": -0.477, "standard_error": 0.066, "cells": 127, "mean_from_the_stack_with_no_layer": -0.214}, "r2SCAN": {"vacuum_step_hafnia_less_silica_eV": -0.776, "slab_gap_eV": 4.077, "highest_filled_state_shares": {"O": 0.94, "Si": 0.0, "Hf": 0.02, "Pr": 0.02, "Zr": 0.01}, "lowest_empty_state_shares": {"O": 0.46, "Si": 0.01, "Hf": 0.28, "Pr": 0.12, "Zr": 0.14}, "threshold_shift_V": -0.5, "largest_force_left_eV_per_angstrom": 0.118, "dopants": {"Pr": {"effective_coordination_number": 5.36, "oxygen_bond_angstrom": 2.405, "share_of_its_oxygens_on_Si": 0.45, "share_of_its_oxygens_on_Hf": 0.59}, "Zr": {"effective_coordination_number": 5.81, "oxygen_bond_angstrom": 2.107, "share_of_its_oxygens_on_Si": 0.27, "share_of_its_oxygens_on_Hf": 0.68}}, "Si_O_Si_bridges": 41, "oxygens_on_one_Si": 14, "O_O_bonds": 0}, "structure_from_the_learned_potentials": {"cell_angstrom": [10.5, 10.5, 29.0], "elements": "O O O O O O Si O Si Si Si O O O O O Si Si Si O O O O O O Si Si Si O O O Si O O O O Si O O O O Si O O O O Si Si O O Si Si O O Si O O O O O Si Si Si Si O O O Si O O O Si O O Hf O O Hf Hf Hf O O O Hf O O O O Hf O O O Hf O O Hf O O O O Hf O Hf O O Hf O O O O O O Hf Hf Hf O Hf Hf O O O Hf Hf O Hf O O O Hf O Hf O O O O O O O O Hf Hf O O Hf O Pr O Pr O O O O Zr Zr Zr O O O O O O Pr O O Pr Zr", "tags": "0100011001001011101011011001110111101000011011110111000011000001101010102222111211211221221221212221112212222111221111111222111212112121212222111111111111111111111111", "positions_angstrom": [[2.609, 7.785, 8.067], [9.798, 7.663, 13.168], [5.663, 5.964, 8.284], [4.306, 8.141, 6.118], [8.296, 1.01, 5.955], [1.186, 0.75, 12.585], [10.119, 0.759, 12.185], [8.242, 5.737, 7.279], [5.286, 4.387, 8.217], [9.006, 3.607, 11.569], [10.488, 8.053, 6.232], [6.395, 3.799, 7.208], [4.865, 3.086, 12.003], [2.153, 3.563, 5.498], [5.336, 3.721, 9.662], [1.3, 9.738, 9.276], [1.84, 5.875, 10.953], [8.825, 5.439, 5.792], [1.277, 8.119, 8.905], [3.838, 4.085, 7.555], [4.82, 0.848, 10.127], [3.443, 6.105, 10.842], [0.274, 1.742, 5.788], [7.427, 3.388, 11.24], [0.439, 8.998, 16.227], [6.728, 1.001, 6.285], [0.624, 3.317, 6.033], [1.89, 8.238, 16.18], [7.637, 7.145, 9.566], [9.862, 0.323, 10.623], [6.477, 1.127, 7.913], [5.796, 0.166, 9.064], [9.212, 4.829, 12.58], [6.955, 9.764, 9.772], [3.35, 4.353, 13.774], [6.797, 8.0, 7.303], [0.598, 3.522, 9.226], [1.538, 8.068, 5.714], [9.853, 0.628, 7.983], [2.889, 5.972, 6.043], [6.051, 10.086, 5.861], [4.737, 6.667, 11.643], [1.118, 1.921, 9.465], [4.785, 4.361, 5.139], [2.283, 7.479, 17.607], [1.651, 4.472, 10.027], [4.308, 3.097, 13.566], [0.245, 0.486, 9.304], [9.567, 6.902, 5.494], [9.702, 3.688, 10.047], [6.941, 8.315, 10.505], [8.628, 8.752, 13.182], [9.976, 4.324, 5.463], [4.895, 9.647, 8.183], [7.15, 6.618, 8.096], [6.222, 2.207, 5.302], [8.56, 7.335, 18.008], [1.145, 7.152, 10.18], [7.487, 4.775, 5.029], [0.604, 3.731, 7.587], [3.409, 4.463, 6.021], [5.507, 8.925, 6.865], [6.265, 3.812, 5.588], [5.943, 3.958, 11.142], [1.299, 5.748, 12.446], [0.049, 7.833, 7.884], [9.268, 10.264, 13.118], [2.859, 7.511, 6.483], [9.494, 6.827, 15.662], [9.984, 9.557, 5.883], [7.679, 8.485, 11.909], [9.77, 0.587, 6.376], [8.952, 3.578, 21.957], [1.959, 8.829, 21.963], [7.202, 10.243, 22.442], [3.702, 1.183, 23.971], [0.144, 4.648, 20.283], [3.654, 0.805, 18.573], [3.817, 5.819, 18.405], [5.454, 2.33, 23.545], [4.358, 7.041, 13.144], [3.72, 2.213, 20.048], [3.708, 8.874, 23.922], [1.912, 3.434, 19.827], [5.168, 9.802, 18.205], [1.956, 6.108, 22.154], [7.205, 6.434, 23.966], [0.229, 9.949, 20.326], [7.204, 4.993, 22.44], [1.955, 3.58, 21.959], [8.919, 1.872, 18.34], [5.457, 3.576, 21.958], [3.704, 10.242, 22.445], [7.252, 7.406, 20.177], [8.954, 8.827, 21.96], [7.188, 5.978, 18.75], [0.206, 6.434, 23.968], [5.453, 0.856, 22.156], [7.205, 1.184, 23.966], [7.259, 4.715, 20.329], [9.127, 2.987, 16.524], [10.184, 4.322, 15.474], [8.953, 2.331, 23.542], [3.706, 3.625, 23.916], [3.595, 7.403, 19.852], [1.956, 7.578, 23.546], [1.955, 0.857, 22.155], [0.204, 1.185, 23.969], [3.706, 6.432, 23.967], [7.231, 2.66, 16.362], [0.257, 7.474, 19.587], [7.32, 10.048, 16.749], [0.204, 10.244, 22.444], [3.705, 4.993, 22.44], [9.034, 8.518, 19.839], [7.167, 9.93, 20.123], [5.528, 3.216, 19.939], [3.647, 6.092, 14.789], [4.831, 7.307, 15.772], [2.046, 4.792, 18.339], [2.891, 9.36, 15.575], [5.455, 7.58, 23.542], [1.954, 2.33, 23.544], [0.204, 8.875, 23.92], [5.373, 8.539, 19.802], [3.712, 9.961, 20.304], [0.206, 2.16, 20.081], [8.954, 0.854, 22.154], [1.948, 8.598, 19.774], [5.453, 8.828, 21.957], [7.228, 0.607, 18.479], [10.468, 1.465, 16.395], [5.455, 6.105, 22.152], [5.549, 7.035, 18.346], [7.202, 8.876, 23.916], [1.982, 10.026, 18.33], [7.204, 3.627, 23.918], [3.811, 4.743, 20.214], [0.202, 3.626, 23.915], [0.204, 4.994, 22.441], [8.955, 7.58, 23.545], [8.955, 6.106, 22.154], [4.017, 4.843, 16.44], [8.983, 3.313, 19.906], [7.785, 8.751, 14.578], [1.869, 0.937, 15.155], [5.525, 3.121, 14.573], [5.382, 9.353, 15.672], [7.244, 2.165, 20.144], [1.793, 6.878, 15.181], [5.547, 1.843, 18.323], [5.396, 7.9, 10.82], [5.237, 3.093, 16.552], [0.277, 0.783, 18.582], [8.912, 8.644, 16.364], [1.939, 2.03, 18.283], [3.477, 1.7, 13.514], [9.213, 9.814, 18.293], [5.875, 5.484, 11.623], [5.638, 4.465, 18.299], [8.787, 4.452, 18.101], [0.16, 5.935, 17.617], [3.898, 1.48, 16.472], [9.56, 2.277, 12.32], [3.06, 1.543, 11.189], [10.314, 5.896, 13.915]]}, "structure_after_r2SCAN": {"cell_angstrom": [10.5, 10.5, 29.0], "elements": "O O O O O O Si O Si Si Si O O O O O Si Si Si O O O O O O Si Si Si O O O Si O O O O Si O O O O Si O O O O Si Si O O Si Si O O Si O O O O O Si Si Si Si O O O Si O O O Si O O Hf O O Hf Hf Hf O O O Hf O O O O Hf O O O Hf O O Hf O O O O Hf O Hf O O Hf O O O O O O Hf Hf Hf O Hf Hf O O O Hf Hf O Hf O O O Hf O Hf O O O O O O O O Hf Hf O O Hf O Pr O Pr O O O O Zr Zr Zr O O O O O O Pr O O Pr Zr", "tags": "0100011001001011101011011001110111101000011011110111000011000001101010102222111211211221221221212221112212222111221111111222111212112121212222111111111111111111111111", "positions_angstrom": [[2.609, 7.785, 8.067], [10.02, 7.606, 12.995], [5.663, 5.964, 8.284], [4.306, 8.141, 6.118], [8.296, 1.01, 5.955], [1.318, 0.711, 12.487], [10.236, 0.729, 12.176], [8.242, 5.737, 7.279], [5.286, 4.387, 8.217], [9.12, 3.563, 11.598], [10.488, 8.053, 6.232], [6.395, 3.799, 7.208], [4.972, 3.051, 11.894], [2.153, 3.563, 5.498], [5.437, 3.66, 9.611], [1.284, 9.695, 9.282], [1.996, 5.806, 10.842], [8.825, 5.439, 5.792], [1.278, 8.088, 8.906], [3.838, 4.085, 7.555], [4.859, 0.815, 10.133], [3.584, 6.076, 10.676], [0.274, 1.742, 5.788], [7.551, 3.342, 11.23], [0.903, 9.058, 15.955], [6.728, 1.001, 6.285], [0.624, 3.317, 6.033], [2.288, 8.173, 15.973], [7.708, 7.139, 9.533], [9.883, 0.346, 10.616], [6.477, 1.127, 7.913], [5.819, 0.15, 9.061], [9.36, 4.792, 12.584], [7.021, 9.766, 9.726], [3.584, 4.24, 13.727], [6.797, 8.0, 7.303], [0.67, 3.477, 9.209], [1.538, 8.068, 5.714], [9.853, 0.628, 7.983], [2.889, 5.972, 6.043], [6.051, 10.086, 5.861], [4.862, 6.622, 11.519], [1.179, 1.874, 9.416], [4.785, 4.361, 5.139], [2.648, 7.466, 17.422], [1.804, 4.38, 9.954], [4.519, 2.982, 13.473], [0.261, 0.463, 9.294], [9.567, 6.902, 5.494], [9.822, 3.651, 10.08], [7.038, 8.323, 10.465], [8.827, 8.658, 13.092], [9.976, 4.324, 5.463], [4.895, 9.647, 8.183], [7.15, 6.618, 8.096], [6.222, 2.207, 5.302], [9.052, 7.323, 17.845], [1.201, 7.058, 10.136], [7.487, 4.775, 5.029], [0.604, 3.731, 7.587], [3.409, 4.463, 6.021], [5.507, 8.925, 6.865], [6.265, 3.812, 5.588], [6.073, 3.909, 11.074], [1.53, 5.616, 12.345], [0.049, 7.833, 7.884], [9.421, 10.195, 13.105], [2.859, 7.511, 6.483], [9.952, 6.852, 15.543], [9.984, 9.557, 5.883], [7.816, 8.472, 11.852], [9.77, 0.587, 6.376], [9.47, 3.51, 21.752], [2.478, 8.761, 21.759], [7.721, 10.175, 22.238], [4.221, 1.115, 23.766], [0.641, 4.597, 20.069], [4.154, 0.735, 18.391], [4.349, 5.73, 18.187], [5.972, 2.262, 23.34], [4.49, 6.954, 13.026], [4.232, 2.159, 19.842], [4.226, 8.806, 23.718], [2.424, 3.379, 19.618], [5.667, 9.705, 18.024], [2.474, 6.039, 21.95], [7.724, 6.366, 23.762], [0.734, 9.901, 20.116], [7.722, 4.925, 22.236], [2.473, 3.511, 21.755], [9.391, 1.844, 18.143], [5.976, 3.508, 21.754], [4.222, 10.174, 22.241], [7.764, 7.323, 20.014], [9.472, 8.759, 21.756], [7.702, 5.925, 18.565], [0.724, 6.365, 23.764], [5.971, 0.788, 21.952], [7.723, 1.116, 23.762], [7.767, 4.645, 20.13], [9.586, 2.971, 16.334], [10.633, 4.34, 15.35], [9.472, 2.262, 23.337], [4.224, 3.557, 23.712], [4.078, 7.342, 19.613], [2.475, 7.51, 23.342], [2.473, 0.789, 21.951], [0.722, 1.117, 23.764], [4.224, 6.364, 23.762], [7.699, 2.752, 16.089], [0.742, 7.417, 19.416], [7.803, 10.082, 16.552], [0.723, 10.176, 22.24], [4.223, 4.925, 22.236], [9.528, 8.467, 19.657], [7.683, 9.853, 19.941], [6.041, 3.161, 19.734], [3.977, 5.976, 14.697], [5.208, 7.093, 15.697], [2.546, 4.765, 18.175], [3.363, 9.196, 15.33], [5.974, 7.511, 23.338], [2.473, 2.262, 23.34], [0.722, 8.807, 23.715], [5.865, 8.451, 19.625], [4.215, 9.891, 20.101], [0.71, 2.111, 19.872], [9.473, 0.786, 21.95], [2.44, 8.539, 19.554], [5.971, 8.759, 21.753], [7.745, 0.558, 18.327], [10.919, 1.43, 16.231], [5.974, 6.037, 21.947], [6.068, 6.975, 18.18], [7.72, 8.808, 23.712], [2.474, 9.985, 18.113], [7.723, 3.559, 23.714], [4.353, 4.684, 20.004], [0.72, 3.558, 23.711], [0.722, 4.926, 22.237], [9.473, 7.511, 23.341], [9.474, 6.038, 21.95], [4.433, 4.646, 16.29], [9.487, 3.265, 19.712], [8.039, 8.569, 14.516], [2.289, 0.751, 15.07], [5.818, 2.934, 14.366], [5.805, 9.208, 15.626], [7.752, 2.093, 19.965], [2.132, 6.782, 15.049], [6.062, 1.772, 18.126], [5.497, 7.908, 10.768], [5.699, 2.98, 16.354], [0.771, 0.749, 18.38], [9.367, 8.66, 16.21], [2.453, 1.982, 18.076], [3.657, 1.616, 13.387], [9.704, 9.78, 18.102], [6.011, 5.454, 11.489], [6.158, 4.413, 18.086], [9.288, 4.422, 17.916], [0.644, 5.903, 17.476], [4.404, 1.271, 16.288], [9.667, 2.238, 12.364], [3.1, 1.653, 11.113], [10.6, 5.854, 13.811]]}, "notes_on_the_results": {"known_limit": "Where our DFT code holds a lanthanide's 4f shell in the core, it uses pslibrary's PAW files with an added f projector. That projector was set by agreement with VASP, so a repeat in VASP isn't wholly independent. "}, "run_times": ["melt and quench of 2 cells with the learned potential PET-MAD, 64 runs (166 atoms): 2,256 to 5,454 s each on 4 vCPUs (AMD EPYC, Intel Xeon).", "r²SCAN relaxation in our DFT code, 128 runs (166 atoms): 138 to 1,035 s each on 16 vCPUs (AMD EPYC, Intel Xeon).", "HSE06 single point in our DFT code, 4 runs (166 atoms): 427 to 1,024 s each on 16 vCPUs (AMD EPYC, Intel Xeon)."]}